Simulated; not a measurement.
{"formula": "ZnAlSbTe", "space_group": "R3m", "property": "a calculation that gave no result", "of": {"calculation": "a switching path"}, "method": {"name": "a switching path, for the crystal as relaxed in r²SCAN+rVV10", "program": "The DFT code for the ground state"}, "notes": ["The remaining notes are on the crystal's structure and ground state.", "The gap in r²SCAN+rVV10 is typically 20 to 30% too narrow, by our tests.", "With spin–orbit coupling a gap in r²SCAN+rVV10 is usually too narrow, so it needn't be nearer the real one than the gap without."], "structure": {"cell": {"a": 4.33, "c": 21.197}, "sites": [["Zn", "3a", 0, 0, 0], ["Al", "3a", 0, 0, 0.4969], ["Sb", "3a", 0, 0, 0.1229], ["Te", "3a", 0, 0, 0.6225]], "relaxed_in": "r²SCAN+rVV10", "starting_structure": "a calculated one from the Alexandria database"}, "ground_state": {"method": "r²SCAN+rVV10", "program": "dft", "energy_above_hull_meV_per_atom": 9, "magnetic_order": "none"}, "notes_on_the_results": {"notes": ["The polarisation would be the change from a reference, a non-polar structure halfway to the reversed crystal, and each one that DFT was given couldn't be relaxed, or changed too far as it relaxed. The search found only far references, which take a large shear, or a shift of over 1.2 Å for some atom or 0.56 Å as a root mean square. A real crystal may well not switch by so long a route."]}, "run_times": {"this_calculation": ["r²SCAN+rVV10 relaxation, 2 runs (4 atoms): 27 s (392 k-points, 5 steps) and 35 s (81 k-points, 15 steps) on 4 vCPUs (Intel Xeon).", "r²SCAN+rVV10 relaxation (4 atoms, 2,268 k-points, 5 steps): 11 s on 16 vCPUs (AMD EPYC).", "Together these used 7.1 vCPU-minutes."]}}